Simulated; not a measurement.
{"formula": "C14H32I4P2Se2", "space_group": "P-1", "property": "band gap under pressure", "method": {"name": "r²SCAN+rVV10, from cells of slightly less and more volume with the shape and atoms relaxed, at 0 K", "program": "dft", "known_error": "In our tests of r²SCAN on nine mostly stiff crystals without moments, the gap's dE/d ln V was on average 1.0 eV from the measured one and its dE/dP 7 meV per GPa, though a soft crystal's error per GPa can be many times that."}, "notes": ["Its molecules, chains or layers are only weakly bound to one another, so the modulus, and any slope per GPa, is rough.", "The slopes leave out spin–orbit coupling, which can change them.", "The remaining notes are on the crystal's structure and ground state.", "In a crystal of molecules, the gap in r²SCAN+rVV10 was typically 35 to 45% narrower than by G₀W₀ in our tests."], "values": {"gap_slope_with_pressure_meV_per_GPa": -115, "gap_slope_with_log_volume_eV": 1.19, "least_direct_gap_slope_with_log_volume_eV": 1.13, "hydrostatic_bulk_modulus_GPa": 10.3}, "structure": {"cell": {"a": 7.75, "b": 9.34, "c": 9.34, "alpha": 105.73, "beta": 98.3, "gamma": 98.55}, "sites": [["C", "2i", 0.073, 0.0714, 0.0284], ["C", "2i", 0.1069, 0.4545, 0.1473], ["C", "2i", 0.1246, 0.9416, 0.3398], ["C", "2i", 0.2046, 0.1066, 0.3572], ["C", "2i", 0.2069, 0.3743, 0.2448], ["C", "2i", 0.2507, 0.4707, 0.411], ["C", "2i", 0.4021, 0.1256, 0.3502], ["H", "2i", 0.0189, 0.0779, 0.6659], ["H", "2i", 0.0156, 0.5224, 0.8145], ["H", "2i", 0.0579, 0.1466, 0.9581], ["H", "2i", 0.0743, 0.3905, 0.0272], ["H", "2i", 0.1291, 0.486, 0.4545], ["H", "2i", 0.1536, 0.8651, 0.2388], ["H", "2i", 0.1866, 0.912, 0.4378], ["H", "2i", 0.1928, 0.5622, 0.158], ["H", "2i", 0.2051, 0.0434, 0.0246], ["H", "2i", 0.1894, 0.1776, 0.4676], ["H", "2i", 0.3233, 0.5827, 0.4178], ["H", "2i", 0.3323, 0.4238, 0.485], ["H", "2i", 0.3298, 0.3545, 0.2038], ["H", "2i", 0.4234, 0.0531, 0.2436], ["H", "2i", 0.4645, 0.2424, 0.3644], ["H", "2i", 0.4701, 0.091, 0.4424], ["P", "2i", 0.0824, 0.1849, 0.2233], ["Se", "2i", 0.1798, 0.8128, 0.72], ["I", "2i", 0.3777, 0.7628, 0.9689], ["I", "2i", 0.3919, 0.2953, 0.7849]], "relaxed_in": "r²SCAN+rVV10", "starting_structure": "a measured one from the Crystallography Open Database"}, "ground_state": {"method": "r²SCAN+rVV10", "program": "dft", "energy_above_hull_meV_per_atom": 30, "band_gap_eV": 2.02, "band_gap_with_spin_orbit_eV": 1.94, "magnetic_order": "none"}, "notes_on_the_results": {"notes": ["With 2% less and more volume (steps of 0.02 in ln V), and the shape and atoms relaxed, the pressure changes by +0.22 and −0.19 GPa, which is a bulk modulus of 10.3 GPa. Each 1% of volume changes a by 0.27%, b by 0.54% and c by 0.24%, and the angles too.", "The r²SCAN+rVV10 gap changes by −24 meV when squeezed and by +23 meV when stretched, so dE/d ln V is 1.19 eV and dE/dP is −115.4 meV per GPa.", "The least direct gap changes by −22 meV when squeezed and by +23 meV when stretched, so its dE/d ln V is 1.13 eV and its dE/dP is −109.8 meV per GPa."]}, "run_times": {"this_property": ["r²SCAN+rVV10 relaxation in a fixed cell, 11 runs (54 atoms, 60 k-points): from 12 s (1 step) to 2.0 min (6 steps) on 16 vCPUs, summing to 13 min.", "r²SCAN+rVV10 single point with band energies, 3 runs (54 atoms, 18 k-points): from 27 s to 33 s (both of those: bands at 66 k-points) on 16 vCPUs (Intel Xeon), summing to 91 s.", "Together these used 4.0 vCPU-hours."]}}